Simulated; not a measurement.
{"formula": "Cd2GeO4", "space_group": "Pnma", "property": "relaxed structure and ground state", "method": {"name": "optB86b-vdW", "program": "VASP 6.6.1", "in_general": "The crystal is relaxed with density functional theory in VASP, a plane-wave PAW code, using optB86b-vdW, a nonlocal van der Waals functional, with spin. DFT starts from a learned potential's guess (PET-MAD or PET-OMat) where that lies near the starting structure, and from the starting structure too where the guess goes far. A few collinear magnetic orders are tried wherever a moment survives, and the relaxation keeps the starting symmetry unless such an order lowers it. All this is at 0 K, for perfectly ordered crystals, without zero-point energy, spin–orbit coupling or a Hubbard U. VASP gives the energies, forces and stresses, and our own optimiser moves the atoms and the cell, with the stress corrected for the finite cutoff."}, "structure": {"cell": {"a": 11.208, "b": 6.615, "c": 5.246}, "sites": [["Cd", "4a", 0, 0, 0], ["Cd", "4c", 0.2194, 0.25, 0.4875], ["Ge", "4c", 0.4013, 0.25, 0.9331], ["O", "4c", 0.0478, 0.25, 0.7114], ["O", "4c", 0.4033, 0.25, 0.268], ["O", "8d", 0.1657, 0.5381, 0.2774]], "relaxed_in": "optB86b-vdW", "starting_structure": "a measured one from the Crystallography Open Database", "before_relaxation": {"space_group": "Pnma", "cell": {"a": 11.12, "b": 6.57, "c": 5.19}, "sites": [["Cd", "4a", 0, 0, 0], ["Cd", "4c", 0.221, 0.25, 0.478], ["Ge", "4c", 0.4, 0.25, 0.93], ["O", "4c", 0.041, 0.25, 0.706], ["O", "4c", 0.4, 0.25, 0.254], ["O", "8d", 0.164, 0.528, 0.276]]}}, "values": {"volume_Å3_per_atom": 13.89, "density_g_per_cm3": 6.17, "formation_energy_eV_per_atom": -1.491, "band_gap_eV": 1.13, "least_direct_gap_eV": 1.13, "magnetic_order": "none"}, "measured": ["Measured at an unlisted temperature: a = 11.120 Å, b = 6.570 Å and c = 5.190 Å (Kristallografiya 17, 217, 1972; COD 1525661). The relaxed volume is 2.6% larger. In the measured cell, the relaxed fractional coordinates put every atom within 0.09 Å of its measured place."], "notes_on_the_results": {"notes": ["Relaxed Cd₂GeO₄: space group Pnma, 28 atoms in the primitive cell, 13.89 Å³ per atom, 6.17 g/cm³", "Neighbours: Cd1 has 6 O (2 at 2.31, 2 at 2.32 and 2 at 2.37 Å) [CdO₆ octahedron, angles 73 to 107°]. Cd2 has 6 O at 2.25 to 2.44 Å [CdO₆ octahedron, angles 70 to 113°]. Ge has 4 O (1 at 1.76, 2 at 1.79 and 1 at 1.81 Å) [GeO₄ tetrahedron, angles 101 to 118°]. O1 has 1 Ge at 1.81 Å and 3 Cd (1 at 2.25 and 2 at 2.31 Å). O2 has 1 Ge at 1.76 Å and 3 Cd (2 at 2.32 and 1 at 2.36 Å). O3 has 1 Ge at 1.79 Å and 3 Cd (1 at 2.28, 1 at 2.37 and 1 at 2.44 Å). The shortest Cd–Ge distance is 3.02 Å and Cd–Cd 3.31 Å.", "Formation energy: −1.491 eV per atom, from hcp Cd (space group P6_3/mmc), Ge (space group Fd-3m) and O₂ molecules.", "Magnetism: no moments survive from a start with parallel spins.", "Band gap (optB86b-vdW): 1.13 eV, direct, at Γ."]}, "run_times": {"this_calculation": ["The learned potential PET-MAD, first guess at the structure, which DFT may not use (28 atoms): 11 s on 4 vCPUs (AMD EPYC).", "VASP, optB86b-vdW single point, 2 runs (28 atoms): 2.4 min (48 k-points) and 3.6 min (18 k-points, spin-polarised, light settings) on 32 vCPUs.", "The learned potential PET-OMat, finite-difference Hessian to precondition DFT's relaxation (28 atoms): 15 s on 4 vCPUs (AMD EPYC).", "VASP, optB86b-vdW relaxation (28 atoms, 18 k-points, 3 steps): 4.3 min on 32 vCPUs (Intel Xeon).", "VASP, optB86b-vdW single point with band energies (28 atoms, 24 k-points, bands at 58 k-points): 5.0 min on 32 vCPUs (Intel Xeon).", "Together these used 8.2 vCPU-hours."]}}